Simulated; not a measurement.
{"formula": "Na3AmSb2", "space_group": "P-3m1", "property": "relaxed structure and formation energy", "method": {"name": "r²SCAN+rVV10", "program": "dft", "known_error": "On compounds of Pa to Cm in our tests, with or without rVV10, it missed over 50 measured formation enthalpies by 0.07 to 0.08 eV per atom and 147 volumes by 2.2% on average."}, "notes": ["DFT took every step of the relaxation. No distortion of lower symmetry was looked for, except any that an order of spins or orbitals brings, so the crystal may be unstable against one.", "The values with spin–orbit coupling rest on a further run, with no atom moved and the spins started along c. All the others leave it out. With Pa to Cm we haven't tested the coupling's effect on the formation energy against measurement, and it can differ much between functionals and between programs.", "The hull is built from a list of measured and predicted phases of these elements, in the same method. Most of those were relaxed by a learned potential and then loosely by DFT, which in a few left the potential's cell as it was.", "In our tests the cohesive energies of Th to Cm missed by up to 1 eV per atom.", "The density takes Am's mass number as 243.", "The states at the Fermi level are averaged over about 0.1 eV.", "A label such as Na1 counts that element's sites, in the structure's order.", "Our list of phases has no other structure of this formula, so none was compared.", "Nearly all the compounds of Am from which the hull is built are copies of like elements' compounds, so a missing competing phase is likelier than usual.", "A partly filled 5f shell has several states in r²SCAN, and a calculation can end in one that is up to 0.1 eV per atom above the lowest, with another gap and another ranking of the magnetic orders. In our tests, r²SCAN's volumes for metals with moments on americium ran from 4 to 15% too large. In our tests against measurement, r²SCAN bound trivalent americium too weakly, by about 0.8 eV for each Am atom, and tetravalent by 0.4. So it can make americium divalent where it really isn't.", "The moments on americium are the spins alone, without the orbital moment. In trivalent americium, the usual kind, the orbital moment cancels the spin, so americium may really have no moment.", "Americium has no stable isotope, so this crystal is radioactive.", "DFT can miss strong correlation in the 5f bands of americium, so the real states at the Fermi level may be quite different.", "r²SCAN+rVV10 can give a metal moments that are too large, or that the real one lacks, and can choose the wrong order."], "structure": {"cell": {"a": 5.033, "c": 7.423}, "sites": [["Na", "1a", 0, 0, 0], ["Na", "2d", "1/3", "2/3", 0.1736], ["Am", "1b", 0, 0, 0.5], ["Sb", "2d", "1/3", "2/3", 0.7203]], "relaxed_in": "r²SCAN+rVV10", "before_relaxation": {"source": "a guess, made by putting other elements into another crystal's structure, with its cell estimated from like compounds, by learned potentials and a fit to DFT's volumes", "space_group": "P-3m1", "cell": {"a": 4.997, "c": 7.722}, "sites": [["Na", "1a", 0, 0, 0], ["Na", "2d", "1/3", "2/3", 0.1678], ["Am", "1b", 0, 0, 0.5], ["Sb", "2d", "1/3", "2/3", 0.7198]]}}, "values": {"formation_energy_eV_per_atom": -0.668, "energy_above_hull_meV_per_atom": 46, "cohesive_energy_eV_per_atom": 2.6, "band_gap_eV": 0.0, "states_at_fermi_level_per_eV_per_atom": 0.45, "unenhanced_sommerfeld_coefficient_mJ_per_K2_per_mol_of_atoms": 1.06, "density_g_per_cm3": 5.66, "volume_Å3_per_atom": 27.14, "magnetic_order": "antiferromagnetic", "kind_of_order_is_decided_in_this_method": true, "net_moment_μB_per_formula_unit": 0.0, "formation_energy_with_spin_orbit_eV_per_atom": -0.674, "band_gap_with_spin_orbit_eV": 0.0, "states_at_fermi_level_with_spin_orbit_per_eV_per_atom": 0.51, "dimensions_of_bonding": 3, "is_polar": false, "nearest_neighbours_Å": {"Na–Sb": 3.01, "Na–Na": 3.18, "Am–Sb": 3.33}, "neighbours": {"Na1": "6 Na at 3.18 Å, 6 Sb at 3.57 Å and 2 Am at 3.71 Å", "Na2": "4 Sb (3 at 3.01 and 1 at 3.36 Å), 3 Na at 3.18 Å and 3 Am at 3.78 Å", "Am": "6 Sb at 3.33 Å and 8 Na (2 at 3.71 and 6 at 3.78 Å)", "Sb": "7 Na (3 at 3.01, 1 at 3.36 and 3 at 3.57 Å) and 3 Am at 3.33 Å [1 more Na at 4.06 Å]"}, "lowest_mixture_of_other_formulas": [{"formula": "Na3Sb", "space_group": "P6_3/mmc", "share_of_atoms": 0.667, "formation_energy_eV_per_atom": -0.56, "structure_is_from": "the Materials Project"}, {"formula": "Am4Sb3", "space_group": "I-43d", "share_of_atoms": 0.233, "formation_energy_eV_per_atom": -1.119, "structure_is_by_analogy": true}, {"formula": "AmSb2", "space_group": "Cmcm", "share_of_atoms": 0.1, "formation_energy_eV_per_atom": -0.791, "structure_is_by_analogy": true}], "energy_above_that_mixture_meV_per_atom": 46}, "notes_on_the_results": {"notes": ["The formation energy is relative to bcc Na, double hcp Am (antiferromagnetic in r²SCAN+rVV10, unlike the real metal) and rhombohedral Sb.", "The relaxed crystal is itself among the listed phases, one built by analogy with a form of Li₃NdSb₂."]}, "run_times": {"relaxation_and_ground_state": ["r²SCAN+rVV10 single point, 3 runs (6 atoms, spin-polarised): from 18 s (240 k-points, light settings) to 37 s (288 k-points, light settings) on 4 vCPUs (Intel Xeon), summing to 88 s.", "r²SCAN+rVV10 single point, 6 runs (spin-polarised): from 14 s (12 atoms, 144 k-points, light settings) to 26 s (6 atoms, 800 k-points) on 16 vCPUs, summing to 2.0 min.", "r²SCAN+rVV10 relaxation (6 atoms, 288 k-points, spin-polarised, 6 steps): 63 s on 16 vCPUs (Intel Xeon).", "r²SCAN+rVV10 single point with band energies (12 atoms, 400 k-points, bands at 122 k-points, spin-polarised): 83 s on 16 vCPUs (Intel Xeon).", "r²SCAN+rVV10 single point with density of states (12 atoms, 72 k-points, 576-point k-mesh for the density of states, spin-polarised): 27 s on 16 vCPUs (Intel Xeon).", "r²SCAN+rVV10+SOC single point with density of states (12 atoms, 72 k-points, 576-point k-mesh for the density of states): 4.1 min on 16 vCPUs (Intel Xeon).", "Together these used 2.5 vCPU-hours."]}}